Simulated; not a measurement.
{"formula": "BiCoPaO5", "space_group": "C2/c", "property": "Bader charges", "method": {"name": "r²SCAN+U (U = 2.3 eV on Co), with Bader's analysis of the density", "program": "our DFT code", "known_error": "In our tests on over 100 crystals, our DFT code's and VASP's mean charges of an element differed by 0.01 e in the median, and by about 0.3 e at most, in perchlorates, where our DFT code's match a calculation with all the electrons."}, "notes": ["A Bader charge is not an oxidation state: in a salt it's usually smaller, and in an alloy it also counts how the atoms share the space.", "Our own script averages the atoms' charges, and gives any maximum of the density on a bond between two like atoms of a non-metal or metalloid to those atoms.", "The values leave out spin–orbit coupling.", "The remaining notes are on the crystal's structure and ground state.", "Few compounds of Pa have been made, so a missing competing phase is likelier than usual.", "In our tests on oxides, the gap in r²SCAN with a U missed measured ones by 0.5 eV on average, and was about as often too wide as too narrow.", "With spin–orbit coupling a gap in r²SCAN+U is usually too narrow, so it needn't be nearer the real one than the gap without.", "r²SCAN+U can choose the wrong magnetic order, or give one to a crystal that really has none."], "caution": "The crystal's structure or ground state is in some doubt; see the notes after the results.", "structure": {"cell": {"a": 6.903, "b": 9.861, "c": 7.783, "beta": 111.52}, "sites": [["Bi", "4e", 0, 0.3682, 0.25], ["Co", "4e", 0, 0.6892, 0.25], ["Pa", "4a", 0, 0, 0], ["O", "4e", 0, 0.0968, 0.25], ["O", "8f", 0.1365, 0.1819, 0.6449], ["O", "8f", 0.1611, 0.4528, 0.9241]], "relaxed_in": "r²SCAN+U (U = 2.3 eV on Co)", "starting_structure": "a calculated one from the Alexandria database"}, "values": {"mean_charges_e": {"Bi": 1.97, "Co": 1.35, "Pa": 2.95, "O": -1.25}, "mean_basin_volumes_Å3": {"Bi": 20.3, "Co": 12.0, "Pa": 15.9, "O": 15.0}}, "ground_state": {"method": "r²SCAN+U", "program": "our DFT code", "energy_above_hull_meV_per_atom": 164, "magnetic_order": "antiferromagnetic"}, "notes_on_the_results": {"notes": ["The remaining notes are on the crystal's structure and ground state.", "The ground state's band edges weren't searched for again with spin–orbit coupling, so its gap with that may be too wide."]}, "run_times": {"this_property": ["Our DFT code, r²SCAN+U single point with Bader charges (32 atoms, 80 k-points, spin-polarised): 95 s on 16 vCPUs (Intel Xeon)."]}}